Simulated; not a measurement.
{"formula": "Bi3GaS6", "space_group": "Cmc2_1", "property": "point defect", "of": {"defect": "Bi vacancy", "site": ["Bi", "8b", 0.1861, 0.3959, 0.0706]}, "method": {"name": "HSE06 supercell at one k-point, with the atoms held where r²SCAN+rVV10 left them after a search in PBEsol, and corrected for its size", "program": "VASP 6.6.1, with our DFT code for the band gap and the permittivities, and pydefect 0.10.1 for the correction"}, "notes": ["Charges from +3 to −3 were calculated, in a supercell of 60 atoms whose images lie 10.9 Å apart. There, at one mean-value k-point, away from Γ, VASP relaxed 61 defect structures with PBEsol, and then, with r²SCAN+rVV10, the best at each charge that the defect held. A relaxation stops, often at its first step in the second functional, once it is predicted to gain under 4 meV more in the first or 8 meV in the second, and that gain is counted. One that runs out of steps may have up to 50 meV left. The size correction (after Kumagai and Oba) uses a static permittivity of 40 to 90 by axis. Of two sites it is on the one that is lowest at a charge of −3, by 0.62 eV in PBEsol. Its other charges were started only there, and on another site its levels may differ.", "At a charge of −1 or above, the vacancy's holes can bond the anions around it in many ways. So further starting structures brought those anions together, or moved one towards the empty site. The most promising new structures, if any, were also relaxed in r²SCAN+rVV10, and count where it finds them clearly lower. A still lower one isn't ruled out.", "Only the nearest neighbours are listed, so longer bonds may be left out.", "The remaining notes are on the crystal's structure and ground state.", "Without spin–orbit coupling, the gap in r²SCAN+rVV10 of a compound of Pb, Bi or Po can be far wider than the real one, as it is in PbTe and Bi₂Te₃.", "With spin–orbit coupling a gap in r²SCAN+rVV10 is usually too narrow, so it needn't be nearer the real one than the gap without."], "caution": "Some of these results are doubtful; see the notes after them.", "structure": {"cell": {"a": 10.984, "b": 13.597, "c": 6.538}, "sites": [["Bi", "4a", 0, 0.1019, 0], ["Bi", "8b", 0.1861, 0.3959, 0.0706], ["Ga", "4a", 0, 0.3022, 0.6146], ["S", "4a", 0, 0.2798, 0.2744], ["S", "4a", 0, 0.4553, 0.7572], ["S", "8b", 0.1608, 0.028, 0.2877], ["S", "8b", 0.1639, 0.2353, 0.7826]], "relaxed_in": "r²SCAN+rVV10", "starting_structure": "a calculated one from the Alexandria database"}, "values": {"host_band_gap_eV": 2.14, "stable_charges": [3, 1, -3], "further_charges_may_be_stable": true, "transition_levels": [{"charges": "+3/+1", "above_valence_band_eV": 0.78, "below_conduction_band_eV": 1.36}, {"charges": "+1/-3", "above_valence_band_eV": 1.23, "below_conduction_band_eV": 0.91}]}, "ground_state": {"method": "r²SCAN+rVV10", "program": "our DFT code", "energy_above_hull_meV_per_atom": 34, "magnetic_order": "none"}, "notes_on_the_results": {"notes": ["VASP then ran HSE06 on seven of the defect's structures and on the perfect cell, with the atoms held. Those are the states that were stable in r²SCAN or might become so, and the hybrid hasn't tested any other charge. The valence-band top is the perfect cell's highest level, moved by r²SCAN's step from its k-point to the true top, and the gap of 2.1 eV is HSE06's by our DFT code. These values leave out spin–orbit coupling, which narrows the ground state's gap by 0.51 eV.", "As the Fermi level rises through the gap, the defect's charge goes from +3 to +1, then −3. (+3/+1) lies 0.78 eV above the valence-band top and 1.36 eV below the conduction-band bottom. It takes more than one electron at once (negative U), and there the charge +2 lies 0.26 eV higher. (+1/−3) lies 1.23 eV above the valence-band top and 0.91 eV below the conduction-band bottom. It takes more than one electron at once (negative U), and there the charge 0 lies 0.74 eV higher, −1 lies 0.23 eV higher and −2 lies 0.77 eV higher.", "Counting from the valence-band top, the study from r²SCAN+rVV10's energies, in the same gap, has (+3/+1) at 0.71 eV; (+1/−3) at 1.15 eV.", "At a charge of −3, its 7 nearest S (at first 2.71 to 3.12 Å away) move by up to 0.1 Å outwards and 0.2 Å inwards. At a charge of +1, one S atom nearby moves 2.3 Å, into the empty site, and then has 2 S at 2.05 to 2.08 Å. At a charge of +3, one S atom nearby moves 1.8 Å towards the site, and then has 2 S at 2.02 to 2.09 Å, while one other S atom moves 1.1 Å towards the site, and 4 atoms have between them formed 3 S–S bonds of 2.02 to 2.12 Å.", "The study in r²SCAN has these doubts, which the hybrid hasn't tested. With the Fermi level at the valence-band top, Ga on Bi's site and a distant vacancy of Ga together cost 3.2 eV less, so there this vacancy may turn into such a pair."], "on_the_method": {"known_error": "This sort of defect wasn't checked systematically, but donors' levels deeper than 0.1 eV were 0.3 eV from measured ones on average, and anion vacancies' 0.5 eV."}}, "run_times": {"this_property": ["Our DFT code, r²SCAN single point, 2 runs (20 atoms): 16 s (24 k-points) and 53 s (90 k-points) on 4 vCPUs (AMD EPYC).", "Our DFT code, r²SCAN single point with band energies, 2 runs (20 atoms, 24 k-points): 20 s (bands at 36 k-points) and 21 s (bands at 50 k-points) on 16 vCPUs (AMD EPYC).", "Our DFT code, r²SCAN single point with band energies (20 atoms, 24 k-points, bands at 7 k-points): 23 s on 4 vCPUs (AMD EPYC).", "Our DFT code, HSE06 single point with band energies (20 atoms, 36 k-points, bands at 6 k-points): 2.6 min on 32 vCPUs (Intel Xeon).", "Our DFT code, r²SCAN single point with band energies (20 atoms, 54 k-points, bands at 4 k-points): 37 s on 4 vCPUs (Intel Xeon).", "Our DFT code, r²SCAN DFPT Γ-point phonons, permittivity and Born charges with their ground state (20 atoms, 36 k-points, further k-points of its own for the field's response): 2.5 min on 16 vCPUs (Intel Xeon).", "Our DFT code, r²SCAN DFPT Γ-point phonons with their ground state (20 atoms, 120 k-points): 8.0 min on 16 vCPUs (Intel Xeon).", "pydefect, finite-size charge corrections, 70 runs: 2 to 5 s each on 4 vCPUs, summing to 2.6 min.", "Its runs, timed or not, include those on the perfect crystal, and the semilocal search for the defect's structures."]}}